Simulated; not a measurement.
{"formula": "KPbCr2F9", "space_group": "Pnma", "property": "relaxed structure and formation energy", "method": {"name": "r²SCAN+U (U = 1 eV on Cr)", "program": "dft", "known_error": "On oxides and halides with a U in our tests, it missed measured formation enthalpies by 0.03 eV per atom and volumes by 1% on average. Its competing phases and elements may have used any of our builds. Put on one zero, their energies agreed within 0.13 meV per atom in nine of ten, but about one magnetic run in fifty ended in another state."}, "notes": ["A learned potential took the relaxation's first steps, and DFT finished it. No distortion of lower symmetry was looked for, except any that an order of spins or orbitals brings, so the crystal may be unstable against one.", "The values with spin–orbit coupling rest on a further run, with no atom moved and the spins started along c. All the others leave it out. In our tests on four compounds of Pb, formation energies lay 0.12 eV per atom below measured enthalpies on average without the coupling, and 0.03 below with it.", "The hull is built from a list of measured and predicted phases of these elements, in the same method. Most of those were relaxed by a learned potential and then loosely by DFT, which in a few left the potential's cell as it was.", "The energies of the metals with a U, and of O₂, F₂ and Cl₂, each have a shift that is fitted to measured formation enthalpies.", "In our tests on fluorides of Cr and Co, the method favoured the metal's higher valence by about 0.2 eV per metal atom, which bears on the energy above the hull.", "A label such as Cr1 counts that element's sites, in the structure's order.", "The formation energy is relative to bcc K, fcc Pb, Cr's fitted energy and F₂'s fitted energy.", "Our list of phases has no other structure of this formula, so none was compared.", "In our tests on five chlorides and bromides, the gap in r²SCAN with a U was up to 1.5 eV too narrow. We have tested no fluoride, whose gap may be several eV too narrow.", "r²SCAN+U can choose the wrong magnetic order, or give one to a crystal that really has none."], "values": {"formation_energy_eV_per_atom": -2.993, "energy_above_hull_meV_per_atom": 0, "band_gap_eV": 3.84, "gap_is_direct": false, "least_direct_gap_eV": 3.86, "density_g_per_cm3": 4.68, "volume_Å3_per_atom": 14.23, "magnetic_order": "ferrimagnetic", "kind_of_order_is_decided_in_this_method": true, "net_moment_μB_per_formula_unit": 0.0, "formation_energy_with_spin_orbit_eV_per_atom": -2.963, "band_gap_with_spin_orbit_eV": 3.79, "dimensions_of_bonding": 3, "is_polar": false, "nearest_neighbours_Å": {"Cr–F": 1.88, "Pb–F": 2.42, "K–F": 2.72}, "neighbours": {"K": "11 F at 2.72 to 3.23 Å [2 more F at 3.80 Å]", "Pb": "9 F at 2.42 to 2.85 Å", "Cr1 and Cr2": "6 F at 1.88 to 1.94 Å [CrF₆ octahedron, angles 86 to 93°]", "F1 and F6": "1 Cr at 1.88 to 1.90 Å, 1 K at 2.72 to 2.76 Å and 2 Pb at 2.57 to 2.85 Å", "F2 and F4": "1 Cr at 1.89 Å, 1 Pb at 2.42 to 2.45 Å (Cr–F–Pb 105 to 122°) and 2 K at 2.88 to 2.97 Å", "F3": "2 Cr at 1.93 and 1.94 Å (147° apart) and 2 K at 3.23 Å", "F5": "2 Cr at 1.93 Å (158° apart)"}, "shortest_distances_of_other_pairs_Å": {"Pb–Cr": 3.47, "Cr–Cr": 3.71, "K–Cr": 3.88}, "lowest_mixture_of_other_formulas": [{"formula": "KCrF4", "space_group": "Pnma", "share_of_atoms": 0.462, "formation_energy_eV_per_atom": -3.113, "structure_is_from": "the Materials Project"}, {"formula": "Pb5Cr3F19", "space_group": "I4cm", "share_of_atoms": 0.415, "formation_energy_eV_per_atom": -2.813}, {"formula": "CrF3", "space_group": "R-3c", "share_of_atoms": 0.123, "formation_energy_eV_per_atom": -3.044, "structure_is_from": "the Materials Project"}], "energy_above_that_mixture_meV_per_atom": -14}, "measured": ["Measured at 293 K: a = 9.812 Å, b = 5.412 Å and c = 13.930 Å (Vlasse et al., Journal of Solid State Chemistry, 1982; COD 1546030). The relaxed volume is the same. In the measured cell, the relaxed fractional coordinates put every atom within 0.04 Å of its measured place.", "Measured: volume 14.23 Å³/atom (293 K, diffraction)."], "structure": {"cell": {"a": 9.811, "b": 5.403, "c": 13.956}, "sites": [["K", "4c", 0.2324, 0.25, 0.2026], ["Pb", "4c", 0.4449, 0.25, 0.8902], ["Cr", "4c", 0.0667, 0.25, 0.843], ["Cr", "4c", 0.268, 0.25, 0.4934], ["F", "4c", 0.1486, 0.25, 0.3881], ["F", "4c", 0.2437, 0.25, 0.7899], ["F", "4c", 0.3833, 0.25, 0.606], ["F", "8d", 0.0148, 0.0121, 0.751], ["F", "8d", 0.1207, 0.0018, 0.935], ["F", "8d", 0.1548, 0.0083, 0.5517]], "relaxed_in": "r²SCAN+U (U = 1 eV on Cr)", "before_relaxation": {"source": "a measured one from the Crystallography Open Database", "space_group": "Pnma", "cell": {"a": 9.812, "b": 5.412, "c": 13.93}, "sites": [["K", "4c", 0.2297, 0.25, 0.2025], ["Pb", "4c", 0.4449, 0.25, 0.8895], ["Cr", "4c", 0.0669, 0.25, 0.8441], ["Cr", "4c", 0.2693, 0.25, 0.4924], ["F", "4c", 0.1513, 0.25, 0.3878], ["F", "4c", 0.244, 0.25, 0.7914], ["F", "4c", 0.385, 0.25, 0.6037], ["F", "8d", 0.0142, 0.0141, 0.7531], ["F", "8d", 0.1213, 0.0008, 0.9341], ["F", "8d", 0.1575, 0.0084, 0.5508]]}}, "notes_on_the_results": {"notes": ["Through its 9 F, Pb shares edges with 2 Pb and 4 Cr, and corners with 2 Pb and 1 Cr. Through its 6 F, Cr1 shares an edge with 1 Pb, and corners with 1 Pb and 3 Cr (Cr–F–Cr 147 to 158°). Through its 6 F, Cr2 shares edges with 3 Pb, and corners with 3 Cr (Cr–F–Cr 147 to 158°). That count leaves out K.", "The relaxed crystal is itself among the listed phases, one from the Materials Project, and the Materials Project or the COD lists a sample in its space group.", "Its opposed Cr moments are equal, as in an antiferromagnet, and it counts as ferrimagnetic only because no symmetry relates their sites.", "Occupations of the d shells' natural orbitals, out of 1 for each spin, with U = 1 eV on Cr: Cr1, majority 0.97 × 3, 0.24 × 2 and minority 0.20 × 2, 0.09 × 3; Cr2, majority 0.98, 0.97 × 2, 0.24 × 2 and minority 0.20, 0.19, 0.09 × 3.", "The band gap is indirect, from the zone-boundary point k = (0, 0.5, 0.5) to a point near k = (0, 0.35, 0). At their nearest, the two edges' k-points lie 0.28 Å⁻¹ apart. Both edges of the gap belong to the spin of the negative moments. The least direct gap within one spin lies at a point near k = (0, 0.39, 0). Here k is in the reciprocal axes of the conventional cell."]}, "run_times": {"relaxation_and_ground_state": ["The learned potential PET-OMat, first guess at the structure, which DFT may not use (52 atoms): 11 s on 4 vCPUs (AMD EPYC).", "r²SCAN+U single point, 53 runs (spin-polarised): from 12 s (52 atoms, 16 k-points, light settings) to 46 s (104 atoms, 8 k-points, light settings) on 16 vCPUs, summing to 20 min.", "r²SCAN+U single point (52 atoms, 16 k-points, light settings): 26 s on 4 vCPUs (AMD EPYC).", "r²SCAN+U relaxation, 3 runs (52 atoms, 16 k-points, spin-polarised): from 43 s (6 steps) to 56 s (7 steps) on 16 vCPUs, summing to 2.4 min.", "r²SCAN+U single point with band energies, 3 runs (52 atoms, spin-polarised): from 26 s (8 k-points, bands at 18 k-points) to 69 s (60 k-points, bands at 38 k-points) on 16 vCPUs (AMD EPYC), summing to 2.4 min.", "r²SCAN+U+SOC single point with band energies (52 atoms, 8 k-points, bands at 18 k-points): 2.0 min on 16 vCPUs (AMD EPYC).", "Together these used 7.1 vCPU-hours."]}}